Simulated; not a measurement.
{"formula": "CsLiBeCl4", "space_group": "P2_1/m", "property": "spin–orbit splittings at the band edges", "method": {"name": "r²SCAN with spin–orbit coupling", "program": "dft", "known_error": "In our tests on 11 semiconductors with no atom heavier than tellurium, r²SCAN's split-off energies were typically 5% under the measured ones (in Carrier and Wei, arXiv:cond-mat/0403409), while its gaps are usually too narrow, and its spin splittings have had only one test against measurement (Sakano et al., arXiv:1205.3005)."}, "notes": ["The bands, and so the gap, were made self-consistent with spin–orbit coupling, with no atom moved.", "The crystal has an inversion, which with time reversal keeps every level twofold, so no band's spins are split.", "Coordinates of k are in the reciprocal axes of the conventional cell.", "The remaining notes are on the crystal's structure and ground state.", "The gap of a halide in r²SCAN+rVV10 is typically 25 to 35% too narrow, by our tests."], "structure": {"cell": {"a": 5.661, "b": 6.898, "c": 9.062, "beta": 106.63}, "sites": [["Cs", "2e", 0.2375, 0.25, 0.382], ["Li", "2e", 0.6246, 0.25, 0.9971], ["Be", "2e", 0.1302, 0.25, 0.7959], ["Cl", "2e", 0.0371, 0.25, 0.992], ["Cl", "2e", 0.842, 0.25, 0.6076], ["Cl", "4f", 0.355, 0.014, 0.7967]], "relaxed_in": "r²SCAN+rVV10", "starting_structure": "a calculated one from the Alexandria database"}, "values": {"r²SCAN_gap_without_the_coupling_eV": 6.24, "r²SCAN_gap_with_the_coupling_eV": 6.24, "valence_top_at": "zone-boundary point k = (0, 0, 0.5)", "conduction_bottom_at": "Γ", "valence_spin_splitting_meV": 0, "valence_spin_splitting_coefficient_α_eV_Å": 0, "conduction_spin_splitting_meV": 0, "conduction_spin_splitting_coefficient_α_eV_Å": 0}, "ground_state": {"method": "r²SCAN+rVV10", "program": "dft", "energy_above_hull_meV_per_atom": 18, "magnetic_order": "none"}, "notes_on_the_results": {"notes": ["Without the coupling, neither edge is a threefold level that lies clear of the other bands, so no split-off energy is given."]}, "run_times": {"this_property": ["r²SCAN single point (14 atoms, 36 k-points): 12 s on 4 vCPUs (Intel Xeon).", "r²SCAN single point (14 atoms, 126 k-points): 9 s on 16 vCPUs (Intel Xeon).", "r²SCAN single point with band energies (14 atoms, 36 k-points, bands at 93 k-points): 16 s on 16 vCPUs (Intel Xeon).", "r²SCAN single point with band energies (14 atoms, 36 k-points, bands at 21 k-points): 19 s on 4 vCPUs (Intel Xeon).", "r²SCAN+SOC single point with band energies (14 atoms, 36 k-points, with a search for the band edges over many further k-points): 17 s on 16 vCPUs (Intel Xeon).", "Together these used 13 vCPU-minutes."]}}